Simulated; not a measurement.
{"step": "a step that breaks Ga1–O68, In20–O139, Zn26–F274, Zn37–O79, O68–Al191, O141–H275, Al190–O238 and Al191–O214 and forms In20–O113, Zn37–O141, O68–Al152, O68–H275, O130–Al145, Al175–O214, Al175–F274 and Al191–F274, which the search gave in place of Al–O + HF → Al–F + H–O", "site": "one of the stack's own Al–O bonds", "place": "1.3 Å into the amorphous Al₂O₃ from interface 2, amorphous InGaZn₄O₇ over amorphous Al₂O₃", "stack": "amorphous Al₂O₃ on amorphous InGaZn₄O₇", "model": "The clean cell has 273 atoms and is 11.0 × 11.0 Å in the plane. It repeats 14 Å of amorphous InGaZn₄O₇ and 11 Å of amorphous Al₂O₃, with no vacuum. The periodic stack has 14 Å of amorphous InGaZn₄O₇ and 11 Å of amorphous Al₂O₃, with two abrupt interfaces and no hydrogen. Both glasses were melted and quenched together, with walls to keep their cations from mixing, on the learned potential NEP89, and then annealed on the learned potential PET-MAD, while a restraint kept the layers from polarising along the normal. This one was chosen from 10 that r²SCAN relaxed, by their energies, gaps, built-in fields and odd coordinations. r²SCAN aged it by keeping whichever of 490 local disturbances lowered it, and relaxed its atoms and its period at a fixed area. The disorder of so small a cell leaves a built-in field of about 0.6 V/nm in the amorphous Al₂O₃, in r²SCAN. It is one model of many possible local structures.", "method": "Plane-wave PAW DFT in our DFT code, with waves that fade out about a cutoff of 510 eV and end at 561, the one k-point (¼, ¼, ¼) and 0.01 eV of Gaussian smearing. A model of springs sketched routes for this step, with its possible partners and the sides from which they meet. PET-MAD and another learned potential followed those, and proposed 2 routes. The meta-GGA r²SCAN took a single point at each one's top, and relaxed the ends of each, with all atoms free in a fixed lattice. It ran a climbing-image nudged elastic band of five inner images on 2 of them, and the one with about the lowest top is given, with a preference for the named bonds and for low ends. The screened hybrid HSE06 then relaxed that route's ends and band again. The values in the double range-separated hybrid HISS are single points on HSE06's structures. The values in r²SCAN+rVV10 and the GGA RPBE are single points on r²SCAN's structures. The periodic images of each stage's fitted dipole are removed by this study's own model of layered dielectrics. Every functional's start, top and end were solved with a search for lower electronic states. This is one step at one site of one model, and another mechanism can be lower. The energies have no vibrations, tunnelling or temperature.", "known_errors": "Against 10 measured activation energies of H₂'s reaction with dangling bonds and of the H's loss, with zero-point terms, HSE06 was 0.35 eV off on average (16% of their size). That missed our marks, but beat predicting no change between like cases. The others' mean misses were: HISS 0.36 eV (17%), r²SCAN 0.39 eV (18%). At the Si and Ge of a channel, its barriers counted from H₂ in the gas were on average 0.33 eV too low (21%), and its energies to free an H atom 0.48 eV too high (18%). Some of the measured barriers count from H₂ dissolved in the oxide, which could move that first error by 0.1 eV (6%) either way. Those are all in Si, SiGe, SiC or SiO₂, and no other material's, passivant's or step's energy was checked. In 162 cases drawn at random, a wider search from another seed found a top over 0.1 eV lower in r²SCAN for 11, by up to 1.05 eV (65% of its barrier). In 124 cases, VASP's r²SCAN barrier on the same structures differed by 0.01 eV on average (0.9%).", "notes": ["The path was begun for the named step, so a more direct one between these ends can be much lower.", "In HSE06 and r²SCAN the step between the relaxed ends differs from its name, as O141–H275 also breaks and F274–H275 is parted at both ends.", "In HSE06 the path passes a well of at least 0.45 eV, so it is more than one step, and only one of its tops was climbed.", "In r²SCAN the path passes a well of at least 0.42 eV, so it is more than one step, and only one of its tops was climbed."], "conventions": "The reaction energy is the end's less the start's. Each is this route's own local minimum, with the reactants or the products side by side, and their lowest form can lie well under it. Atoms keep their numbers in the clean stack, but for added ones and the site's own H, which follow those, and z runs across the layers. Each near atom is given in one periodic image, so a bond may cross the cell's edge. An IAO charge is an atom's charge in our DFT code's intrinsic atomic orbitals.", "bonds_in_HSE06": {"broken": ["Ga1–O68", "In20–O139", "Zn26–F274", "Zn37–O79", "O68–Al191", "O141–H275", "Al190–O238", "Al191–O214"], "formed": ["In20–O113", "Zn37–O141", "O68–Al152", "O68–H275", "O130–Al145", "Al175–O214", "Al175–F274", "Al191–F274"]}, "barrier_eV": {"HSE06": 1.68, "HISS": 1.72, "r²SCAN": 1.78, "r²SCAN+rVV10": 1.77, "RPBE": 1.53}, "reverse_barrier_eV": {"HSE06": 1.28, "HISS": 1.15, "r²SCAN": 1.37, "r²SCAN+rVV10": 1.38, "RPBE": 1.45}, "reaction_energy_eV": {"HSE06": 0.4, "HISS": 0.57, "r²SCAN": 0.41, "r²SCAN+rVV10": 0.4, "RPBE": 0.08}, "eV over the neutral site alone and HF in the gas": {"start": {"HSE06": 0.14, "HISS": -0.02, "r²SCAN": -0.16, "r²SCAN+rVV10": -0.37, "RPBE": 0.9}, "top": {"HSE06": 1.82, "HISS": 1.7, "r²SCAN": 1.61, "r²SCAN+rVV10": 1.41, "RPBE": 2.42}, "end": {"HSE06": 0.54, "HISS": 0.55, "r²SCAN": 0.24, "r²SCAN+rVV10": 0.03, "RPBE": 0.97}}, "agreement_of_the_functionals": {"spread_of_the_barrier": "0.25 eV, or 15% of HSE06's barrier", "all_give_the_reaction_energy_one_sign": true}, "paths": {"HSE06": {"distance_along_it_angstrom": [0.0, 1.82, 3.61, 5.48, 7.52, 9.34, 11.32], "uncorrected_energy_eV": [0.0, 0.6, 1.15, 1.7, 0.41, 0.86, 0.4], "lengths_angstrom": {"Ga1–O68": [1.86, 1.91, 2.03, 1.93, 1.98, 1.99, 2.44], "In20–O113": [2.81, 2.89, 2.97, 2.84, 2.92, 2.47, 2.31], "In20–O139": [2.42, 2.32, 2.28, 2.29, 2.25, 2.24, 2.92], "Zn26–F274": [1.98, 2.25, 2.07, 2.08, 2.15, 2.17, 2.48], "Zn37–O79": [2.2, 2.75, 2.84, 2.82, 2.84, 2.76, 2.76], "Zn37–O141": [2.44, 2.03, 1.99, 2.0, 2.0, 2.0, 2.04], "O68–Al152": [3.97, 4.17, 3.79, 3.05, 3.58, 2.52, 1.94], "O68–Al191": [1.86, 1.95, 2.01, 2.79, 2.1, 3.07, 3.24], "O68–H275": [3.08, 1.58, 1.01, 0.97, 0.96, 0.97, 0.97], "O130–Al145": [2.9, 2.86, 3.01, 2.8, 3.01, 2.67, 2.17], "O141–H275": [0.99, 2.46, 3.11, 4.16, 4.98, 4.94, 5.12], "Al175–O214": [2.84, 2.77, 3.07, 3.07, 3.17, 2.77, 2.07], "Al175–F274": [3.11, 3.22, 2.41, 1.88, 1.92, 1.84, 1.9], "Al190–O238": [2.18, 2.28, 2.31, 2.32, 2.31, 2.54, 2.51], "Al191–O214": [2.04, 2.04, 1.97, 1.89, 2.02, 2.03, 2.41], "Al191–F274": [3.89, 3.91, 3.65, 3.69, 3.5, 2.75, 1.88], "F274–H275": [1.53, 0.97, 1.42, 2.48, 3.2, 2.58, 2.27]}}, "r²SCAN": {"distance_along_it_angstrom": [0.0, 1.63, 3.2, 4.94, 6.65, 8.39, 10.3], "uncorrected_energy_eV": [0.0, 0.7, 0.76, 1.79, 0.45, 0.87, 0.41], "lengths_angstrom": {"Ga1–O68": [1.86, 1.9, 2.03, 1.96, 1.97, 1.98, 2.38], "In20–O113": [2.77, 2.86, 2.91, 2.77, 2.88, 2.48, 2.33], "In20–O139": [2.44, 2.36, 2.33, 2.35, 2.3, 2.34, 2.85], "Zn26–F274": [1.99, 2.27, 2.04, 2.11, 2.14, 2.16, 2.47], "Zn37–O79": [2.17, 2.68, 2.81, 2.8, 2.8, 2.68, 2.7], "Zn37–O141": [2.45, 2.05, 2.0, 2.0, 2.0, 2.01, 2.05], "O68–Al152": [3.97, 4.14, 3.94, 3.23, 3.57, 2.56, 1.96], "O68–Al191": [1.86, 1.92, 2.01, 2.74, 2.13, 3.06, 3.24], "O68–H275": [3.09, 1.84, 1.06, 0.97, 0.97, 0.98, 0.97], "O130–Al145": [2.92, 2.89, 2.97, 2.82, 2.98, 2.68, 2.2], "O141–H275": [0.99, 2.26, 2.99, 3.88, 5.01, 4.93, 5.11], "Al175–O214": [2.85, 2.78, 2.94, 3.05, 3.15, 2.82, 2.08], "Al175–F274": [3.12, 3.33, 2.7, 1.91, 1.93, 1.85, 1.89], "Al190–O238": [2.18, 2.27, 2.37, 2.47, 2.35, 2.55, 2.53], "Al191–O214": [2.04, 2.05, 1.99, 1.93, 2.01, 2.03, 2.37], "Al191–F274": [3.88, 3.95, 3.7, 3.64, 3.51, 2.88, 1.89], "F274–H275": [1.59, 0.95, 1.29, 2.17, 3.21, 2.65, 2.27]}}}, "hydrogen's_vibrations_in_r²SCAN": {"moving_atoms_with_all_others_held": ["H275"], "harmonic_modes_per_cm": {"start": [941, 988, 3142], "top": [381, 1145, 3565], "end": [806, 1151, 3477]}, "note": "The top's unstable mode needs atoms that are held here, so it isn't among these, and the top's zero-point term keeps a mode too many.", "zero_point_energy_to_add_eV": {"barrier": {"H": 0.001, "D": 0.001}, "reverse_barrier": {"H": -0.021, "D": -0.015}, "reaction_energy": {"H": 0.022, "D": 0.016}}}, "rates": {"about": "Estimates as (kT/h) exp(−barrier/kT), with any zero-point term above, and with no entropy or tunnelling. They are for atoms that already lie as at that end, so the supply of a reactant isn't in them. A barrier under 0.15 eV has none, nor has a path with no top between its ends, or an end that is held or that lies over a dip. The isotope ratio is from the harmonic partition functions of the modes above. An error of 0.1 eV is a factor of 18 at 125 °C, and of 6 at 400 °C.", "forward at 125 °C": {"log10_per_second": {"HSE06": -8.4, "HISS": -8.9, "r²SCAN": -9.6, "r²SCAN+rVV10": -9.5, "RPBE": -6.5}, "spread_in_decades": 3.1, "rate_over_that_with_D_for_every_moving_H": 0.9}, "forward at 400 °C": {"log10_per_second": {"HSE06": 0.6, "HISS": 0.3, "r²SCAN": -0.2, "r²SCAN+rVV10": -0.1, "RPBE": 1.7}, "spread_in_decades": 1.9, "rate_over_that_with_D_for_every_moving_H": 0.9}, "reverse at 125 °C": {"log10_per_second": {"HSE06": -3.0, "HISS": -1.4, "r²SCAN": -4.2, "r²SCAN+rVV10": -4.3, "RPBE": -5.2}, "spread_in_decades": 3.8, "rate_over_that_with_D_for_every_moving_H": 1.1}, "reverse at 400 °C": {"log10_per_second": {"HSE06": 3.7, "HISS": 4.7, "r²SCAN": 3.0, "r²SCAN+rVV10": 3.0, "RPBE": 2.4}, "spread_in_decades": 2.3, "rate_over_that_with_D_for_every_moving_H": 1.0}}, "electrons_in_HSE06": {"gap of amorphous InGaZn₄O₇, eV": 2.47, "start": {"iao_charges": {"F274": -0.67, "H275": 0.37, "O68": -0.85, "Al191": 1.25}}, "top": {"iao_charges": {"F274": -0.63, "H275": 0.35, "O68": -0.71, "Al191": 1.26}}, "end": {"iao_charges": {"F274": -0.48, "H275": 0.37, "O68": -0.73, "Al191": 1.28}}}, "ends_in_HSE06": {"start": [{"atom": "F274", "bonds_angstrom": {"Zn26": 1.982}}, {"atom": "H275", "bonds_angstrom": {"O141": 0.99}}, {"atom": "O68", "bonds_angstrom": {"Al175": 1.769, "Ga1": 1.856, "Al191": 1.865}, "bond_angles_degrees": [119.1, 120.3, 120.6]}, {"atom": "Al191", "bonds_angstrom": {"O272": 1.829, "O68": 1.865, "O126": 1.966, "O238": 1.966, "O267": 1.97, "O214": 2.037}}], "end": [{"atom": "F274", "bonds_angstrom": {"Al191": 1.885, "Al175": 1.897}, "bond_angles_degrees": [113.7]}, {"atom": "H275", "bonds_angstrom": {"O68": 0.968}}, {"atom": "O68", "bonds_angstrom": {"H275": 0.968, "Al152": 1.942, "Al175": 2.025}, "bond_angles_degrees": [91.8, 103.4, 123.4]}, {"atom": "Al191", "bonds_angstrom": {"O272": 1.766, "O267": 1.84, "O126": 1.855, "F274": 1.885, "O238": 1.975}}]}, "near_atoms_in_HSE06_angstrom": {"start": {"H275": [-2.11, -1.85, 2.14], "O68": [-0.59, 0.11, 0.31], "Al191": [-0.59, -0.8, -1.31], "O267": [0.11, -2.5, -0.59], "Ga1": [0.9, 0.06, 1.42], "O238": [1.18, -0.06, -1.75], "Al175": [-2.03, 0.97, 0.86], "F274": [-0.74, -1.3, 2.55], "O214": [-1.71, 0.77, -1.95], "O84": [1.56, -1.62, 1.35], "Al156": [2.21, 1.26, -1.11], "O82": [2.27, 1.08, 0.61], "Zn26": [-0.42, -2.75, 1.23], "O126": [-2.41, -1.53, -1.22], "O130": [-3.49, -0.06, 0.77], "O272": [-0.37, -1.4, -3.03], "O212": [-1.71, 1.5, 2.53], "O129": [1.88, 2.99, -1.29], "Al152": [0.37, 3.83, -0.69], "O113": [-0.15, 3.55, 1.01], "Al193": [-1.4, 2.26, -2.85], "Al145": [-3.32, -0.05, -2.13], "O263": [0.24, 1.7, -3.55], "Al190": [0.45, -0.03, -3.8], "Al187": [-3.61, -1.79, 0.25], "O221": [-0.95, 3.7, -1.87], "O141": [-2.58, -2.52, 1.58], "O72": [-1.29, -0.27, 4.84], "O260": [1.28, -1.81, 4.5], "Zn37": [-3.61, -2.57, 3.8], "O80": [-3.97, -0.68, 3.78], "O251": [-1.93, -3.45, 4.48], "In20": [1.9, 5.42, 1.49], "O139": [3.02, -4.75, 3.46], "O79": [-4.71, -2.99, 5.65]}, "top, those over 0.1 Å from the start": {"H275": [0.0, 0.0, 0.0], "O68": [-0.16, 0.83, 0.47], "Al191": [-0.65, -0.95, -1.61], "O267": [0.07, -1.95, -0.35], "Ga1": [1.3, 0.25, 1.59], "Al175": [-1.93, 0.81, 1.11], "F274": [-1.26, -0.69, 2.02], "O214": [-1.63, 0.63, -1.94], "O84": [1.59, -1.49, 1.52], "O82": [2.62, 1.14, 0.64], "Zn26": [-0.71, -2.56, 1.31], "O126": [-2.4, -1.64, -1.33], "O130": [-3.43, -0.17, 0.72], "O272": [-0.27, -1.53, -3.2], "O212": [-1.8, 1.72, 2.65], "Al152": [0.34, 3.66, -0.55], "O113": [-0.13, 3.55, 1.16], "Al193": [-1.29, 2.13, -2.84], "O263": [0.27, 1.6, -3.63], "Al190": [0.47, -0.11, -3.98], "Al187": [-3.61, -1.93, 0.27], "O221": [-0.93, 3.57, -1.84], "O141": [-2.64, -2.83, 1.51], "Zn37": [-3.38, -2.5, 3.33], "O139": [2.93, -4.73, 3.42], "O79": [-4.74, -2.93, 5.77]}, "end, those over 0.1 Å from the start": {"H275": [-0.04, 1.25, -0.86], "O68": [-0.04, 1.76, -0.03], "Al191": [-0.54, -1.18, -1.33], "O267": [0.12, -2.72, -0.57], "Ga1": [1.19, 0.16, 1.34], "O238": [1.16, -0.18, -1.5], "Al175": [-1.89, 1.08, 0.44], "F274": [-0.79, -0.47, 0.4], "O214": [-1.82, 0.84, -1.61], "O84": [1.3, -1.63, 1.37], "Al156": [2.3, 1.22, -1.06], "O82": [2.64, 1.03, 0.63], "Zn26": [-0.6, -2.79, 1.25], "O126": [-2.32, -1.68, -1.28], "O130": [-3.45, -0.03, 0.31], "O272": [-0.3, -1.48, -3.05], "O212": [-1.54, 1.33, 2.24], "O129": [1.96, 2.92, -1.28], "Al152": [0.32, 3.58, -0.61], "O113": [-0.14, 3.92, 1.22], "Al193": [-1.63, 2.23, -2.79], "Al145": [-3.42, -0.03, -1.86], "O263": [0.08, 1.56, -3.45], "Al190": [0.4, -0.1, -3.89], "O221": [-1.02, 3.63, -1.83], "O72": [-1.26, -0.32, 4.61], "Zn37": [-3.31, -2.42, 3.44], "O80": [-3.92, -0.6, 3.52], "In20": [1.67, 5.34, 1.39], "O139": [3.13, -4.6, 3.7]}}, "other_routes_in_r²SCAN": ["Its top lies 0.00 eV over the given one's, and in it O68–H275 doesn't change as named."], "run_times": ["r²SCAN relaxation in our DFT code (273 atoms): 41 s on 16 vCPUs (AMD EPYC).", "r²SCAN single point with a search for lower states in our DFT code, 4 runs (273 to 275 atoms): 135 to 185 s each on 16 vCPUs (AMD EPYC, Intel Xeon).", "sketches of the reaction's routes from a model of springs: 6 s on 2 vCPUs (AMD EPYC).", "searches for saddles and their ends with a learned potential, and not DFT (275 atoms): 90 s on one shared H100.", "r²SCAN single point in our DFT code, 2 runs (275 atoms): 42 to 71 s each on 16 vCPUs (AMD EPYC, Intel Xeon).", "r²SCAN relaxation of a reaction's end in our DFT code, 4 runs (275 atoms): 112 to 325 s each on 16 vCPUs (AMD EPYC, Intel Xeon).", "search of the reaction's routes with the learned potential PET-MAD (275 atoms): 1,481 s on 16 vCPUs (AMD EPYC).", "r²SCAN elastic band in our DFT code, 2 runs (275 atoms): 1,724 to 1,802 s each on 16 vCPUs (AMD EPYC).", "HSE06 relaxation in our DFT code (273 atoms): 400 s on 16 vCPUs (AMD EPYC).", "HSE06 single point with a search for lower states in our DFT code (273 atoms): 607 s on 32 vCPUs (AMD EPYC).", "HSE06 relaxation of a reaction's end in our DFT code, 2 runs (275 atoms): 17 to 19 s each on one H200.", "HSE06 elastic band in our DFT code (275 atoms): 155 s on one H200.", "HSE06 single point with a search for lower states in our DFT code, 3 runs (275 atoms): 37 to 48 s each on one H200.", "HISS single point with a search for lower states in our DFT code, 3 runs (275 atoms): 52 to 54 s each on one H200.", "HISS single point with a search for lower states in our DFT code (273 atoms): 625 s on 32 vCPUs (AMD EPYC).", "RPBE single point with a search for lower states in our DFT code, 4 runs (273 to 275 atoms): 94 to 202 s each on 16 vCPUs (AMD EPYC, Intel Xeon).", "r²SCAN+rVV10 single point with a search for lower states in our DFT code, 4 runs (273 to 275 atoms): 131 to 199 s each on 16 vCPUs (AMD EPYC, Intel Xeon).", "r²SCAN displacements of hydrogen in our DFT code, 3 runs (275 atoms): 217 to 371 s each on 16 vCPUs (Intel Xeon)."]}